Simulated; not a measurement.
{"formula": "CoAlCr4S8", "space_group": "F-43m", "property": "band gap and magnetic moments under pressure", "method": {"name": "r²SCAN, from cells of slightly less and more volume with the shape and atoms relaxed, at 0 K", "program": "dft", "known_error": "In our tests of r²SCAN on nine mostly stiff crystals without moments, the gap's dE/d ln V was on average 1.0 eV from the measured one and its dE/dP 7 meV per GPa, though a soft crystal's error per GPa can be many times that, and those tests say nothing of a magnet's slopes."}, "notes": ["The remaining notes are on the crystal's structure and ground state.", "r²SCAN's large moments can open a gap in a chalcogenide or pnictide of Fe, Co or Ni that is really a metal, as FeSe is, though a real gap may also be over twice as wide.", "r²SCAN can choose the wrong magnetic order, or give one to a crystal that really has none."], "caution": "Some of these results are doubtful; see the notes after them.", "values": {"gap_slope_with_pressure_meV_per_GPa": 5.4, "gap_slope_with_log_volume_eV": -0.52, "least_direct_gap_slope_with_log_volume_eV": 0.96, "log_moment_slope_with_log_volume": 0.47, "hydrostatic_bulk_modulus_GPa": 96.7}, "structure": {"cell": {"a": 9.939}, "sites": [["Co", "4a", 0, 0, 0], ["Al", "4c", 0.25, 0.25, 0.25], ["Cr", "16e", 0.6282, 0.6282, 0.6282], ["S", "16e", 0.382, 0.382, 0.382], ["S", "16e", 0.8673, 0.8673, 0.8673]], "relaxed_in": "r²SCAN", "starting_structure": "a guess, made by putting other elements into another crystal's structure, and relaxing or resizing it with learned potentials"}, "ground_state": {"method": "r²SCAN", "program": "dft", "energy_above_hull_meV_per_atom": 0, "band_gap_eV": 0.7, "magnetic_order": "antiferromagnetic"}, "notes_on_the_results": {"notes": ["With 2% less and more volume (steps of 0.02 in ln V), and the shape and atoms relaxed, in the same magnetic order, the pressure changes by +2.02 and −1.85 GPa, which is a bulk modulus of 96.7 GPa.", "The r²SCAN gap changes by +9 meV when squeezed and by −12 meV when stretched, so dE/d ln V is −0.52 eV and dE/dP is 5.4 meV per GPa.", "The least direct gap changes by −20 meV when squeezed and by +19 meV when stretched, so its dE/d ln V is 0.96 eV and its dE/dP is −9.9 meV per GPa.", "The integral of the spin density's size, which is 1.11 μB per atom, changes by −0.95% when squeezed and by +0.94% when stretched, so d ln m/d ln V is 0.47.", "A slope of under 1 eV in the volume is within the method's error, so even its sign is unsure.", "The remaining notes are on the crystal's structure and ground state.", "In its magnetic order, a distortion strains the crystal by up to 0.5% and shifts atoms by up to 0.06 Å, which is averaged out in the structure that is given."]}, "run_times": {"this_property": ["r²SCAN relaxation in a fixed cell, 5 runs (28 atoms, 108 k-points, spin-polarised): from 34 s (2 steps) to 55 s (5 steps) on 16 vCPUs (AMD EPYC), summing to 3.5 min.", "r²SCAN single point with band energies, 3 runs (28 atoms, 108 k-points, spin-polarised): from 21 s (bands at 9 k-points) to 36 s (bands at 27 k-points) on 16 vCPUs (AMD EPYC), summing to 80 s.", "Together these used 78 vCPU-minutes."]}}